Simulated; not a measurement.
{"formula": "C13H12N2O3", "space_group": "P-1", "property": "band gap under pressure", "method": {"name": "r²SCAN+rVV10, from cells of slightly less and more volume with the shape and atoms relaxed, at 0 K", "program": "dft", "known_error": "In our tests of r²SCAN on nine mostly stiff crystals without moments, the gap's dE/d ln V was on average 1.0 eV from the measured one and its dE/dP 7 meV per GPa, though a soft crystal's error per GPa can be many times that."}, "notes": ["Its molecules, chains or layers are only weakly bound to one another, so the modulus, and any slope per GPa, is rough.", "The remaining notes are on the crystal's structure and ground state.", "In a crystal of molecules, the gap in r²SCAN+rVV10 was typically 35 to 45% narrower than by G₀W₀ in our tests."], "values": {"gap_slope_with_pressure_meV_per_GPa": -170, "gap_slope_with_log_volume_eV": 2.25, "least_direct_gap_slope_with_log_volume_eV": 2.39, "hydrostatic_bulk_modulus_GPa": 13.2}, "structure": {"cell": {"a": 7.004, "b": 7.315, "c": 11.582, "alpha": 93.44, "beta": 94.71, "gamma": 114.69}, "sites": [["C", "2i", 0.0032, 0.1991, 0.1065], ["C", "2i", 0.0464, 0.3355, 0.8923], ["C", "2i", 0.1561, 0.774, 0.0796], ["C", "2i", 0.1759, 0.8407, 0.9694], ["C", "2i", 0.1943, 0.7829, 0.4042], ["C", "2i", 0.2007, 0.3069, 0.0687], ["C", "2i", 0.2074, 0.5987, 0.4029], ["C", "2i", 0.2397, 0.9086, 0.5072], ["C", "2i", 0.2712, 0.5408, 0.5062], ["C", "2i", 0.3021, 0.851, 0.6108], ["C", "2i", 0.3197, 0.1422, 0.7196], ["C", "2i", 0.3183, 0.6667, 0.6081], ["C", "2i", 0.4177, 0.3032, 0.2449], ["H", "2i", -0.0068, 0.1499, 0.1924], ["H", "2i", 0.0728, 0.3966, 0.809], ["H", "2i", 0.1525, 0.8352, 0.3248], ["H", "2i", 0.1551, 0.1081, 0.689], ["H", "2i", 0.1675, 0.4986, 0.3231], ["H", "2i", 0.2318, 0.0528, 0.5044], ["H", "2i", 0.2928, 0.8046, 0.1418], ["H", "2i", 0.3301, 0.9221, 0.9407], ["H", "2i", 0.2832, 0.3981, 0.5075], ["H", "2i", 0.3548, 0.2042, 0.8106], ["H", "2i", 0.4255, 0.251, 0.6671], ["H", "2i", 0.4735, 0.5536, 0.9003], ["O", "2i", 0.2812, 0.1965, 0.2999], ["O", "2i", 0.3522, 0.9623, 0.7158], ["O", "2i", 0.372, 0.6054, 0.713], ["N", "2i", 0.2219, 0.3755, 0.9638], ["N", "2i", 0.3928, 0.3564, 0.1361]], "relaxed_in": "r²SCAN+rVV10", "starting_structure": "a measured one from the Crystallography Open Database"}, "ground_state": {"method": "r²SCAN+rVV10", "program": "dft", "energy_above_hull_meV_per_atom": 219, "band_gap_eV": 3.15, "magnetic_order": "none"}, "notes_on_the_results": {"notes": ["With 2% less and more volume (steps of 0.02 in ln V), and the shape and atoms relaxed, the pressure changes by +0.29 and −0.24 GPa, which is a bulk modulus of 13.2 GPa. Each 1% of volume changes a by 0.53%, b by 0.32% and c by 0.17%, and the angles too.", "The r²SCAN+rVV10 gap changes by −45 meV when squeezed and by +45 meV when stretched, so dE/d ln V is 2.25 eV and dE/dP is −170.3 meV per GPa.", "The least direct gap changes by −48 meV when squeezed and by +48 meV when stretched, so its dE/d ln V is 2.39 eV and its dE/dP is −181.2 meV per GPa.", "The remaining notes are on the crystal's structure and ground state.", "Its volume ends 7% smaller than in the measured structure from which it began. The calculation leaves out thermal and zero-point expansion."]}, "run_times": {"this_property": ["r²SCAN+rVV10 relaxation in a fixed cell, 11 runs (60 atoms, 80 k-points): from 47 s (1 step) to 2.6 min (9 steps) on 16 vCPUs (Intel Xeon), summing to 17 min.", "r²SCAN+rVV10 single point with band energies, 3 runs (60 atoms, 18 k-points, bands at 36 k-points): 14 to 18 s each on 16 vCPUs (Intel Xeon), summing to 46 s.", "Together these used 4.8 vCPU-hours."]}}